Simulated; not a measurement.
{"material": "WTe₂ on ZrS₂", "family": "stacked monolayers of transition-metal dichalcogenides", "design": {"first": "ZrS2", "second": "WTe2"}, "what": "The band offsets of one monolayer on another. The barrier for an electron is the second sheet's conduction edge less the first's, and for a hole the first's valence edge less the second's. Where a sheet's two faces are of different elements, the one named last faces the other sheet. A polar sheet's free structure may be given either way up. No sheet's stability was tested. Structures are Cartesian, in Å.", "method": "Each free sheet is relaxed in r²SCAN+rVV10 within its structure type, after a rough relaxation in PBEsol. Its band edges against the vacuum are HSE06's, with r²SCAN's shift by spin–orbit coupling. A slightly strained common cell, relaxed in r²SCAN+rVV10, adds the dipole that joining makes. It stands for a twisted or incommensurate stack, on which the spacing and binding depend. The sheets' mixing of states and screening of each other are left out, as are excitons, and an alloy is one ordered cell. All is in VASP, without spin polarisation.", "check_against_measurements": {"summary": "Five measured barriers for electrons, all between dichalcogenides of Mo, W or Pt, were missed by 0.07 eV on average, and the difference between two that share a sheet by 0.13 eV, against 0.29 for predicting no change. Three are differences of excitons' energies that neglect their binding, so are probably too small (Baranowski 2017, Catanzaro 2023, Zhao 2024), one is converted from a valence offset (Li 2021, with Goryca 2019's gaps), and the only one from tunnelling spectra was missed by 0.26 eV (Zhang 2025). No polar sheet, no sheet of Zr, Hf or Pd, and no gap or binding energy was checked.", "properties": {"barrier for electrons": {"bar": "missed, with only five measured junctions and four independent changes, where it asks for six of each (their error in a change was 0.13 eV, against 0.29 for predicting none)", "least_change_taken_as_resolved": "0.3 eV"}}, "failed": {"barrier for holes": "an error in a change of 1.12 eV, against a bar of 0.35 and 1.07 for predicting no change, mostly through three doubtful measurements among nine"}}, "warnings": ["This is the prismatic form of WTe₂. The monolayer that is grown has the distorted 1T′ structure instead, with a far smaller gap (Tang et al., arXiv:1703.03151)."], "caution": "Some of these results are doubtful; see the notes after them.", "first": {"name": "ZrS2", "formula": "ZrS2", "structure_type": "octahedra, like CdI₂", "edges_against_the_facing_vacuum_eV": {"r2SCAN": {"valence": -6.782, "conduction": -5.244}, "HSE06": {"valence": -7.099, "conduction": -5.074}, "HSE06_with_spin_orbit_shift": {"valence": -7.056, "conduction": -5.076}}, "edges_in_this_cell's_zone": ["Γ", "M"], "gap_eV": 1.981, "least_direct_gap_eV": 2.562, "vacuum_rise_from_far_to_facing_side_eV": -0.0, "before_relaxing": {"symbols": ["S", "Zr", "S"], "cell": [[3.6751, 0.0, 0.0], [-1.83755, 3.18273, 0.0], [0.0, 0.0, 16.900193]], "positions": [[-0.0, 2.12182, 7.0], [0.0, 0.0, 8.450097], [1.83755, 1.06091, 9.900193]]}, "relaxed": {"symbols": ["S", "Zr", "S"], "cell": [[3.678316, 0.0, 0.0], [-1.839158, 3.185515, 0.0], [0.0, 0.0, 16.88292]], "positions": [[-0.0, 2.123677, 7.0], [-0.0, 0.0, 8.44146], [1.839158, 1.061838, 9.88292]]}}, "second": {"name": "WTe2", "formula": "WTe2", "structure_type": "trigonal prisms, like MoS₂", "edges_against_the_facing_vacuum_eV": {"r2SCAN": {"valence": -4.834, "conduction": -3.668}, "HSE06": {"valence": -4.999, "conduction": -3.532}, "HSE06_with_spin_orbit_shift": {"valence": -4.718, "conduction": -3.578}}, "edges_in_this_cell's_zone": ["K", "K"], "gap_eV": 1.139, "least_direct_gap_eV": 1.139, "vacuum_rise_from_far_to_facing_side_eV": -0.0, "before_relaxing": {"symbols": ["Te", "W", "Te"], "cell": [[3.6025, 0.0, 0.0], [-1.80125, 3.119857, 0.0], [0.0, 0.0, 17.598054]], "positions": [[-0.0, 2.079904, 7.0], [0.0, 0.0, 8.799027], [-0.0, 2.079904, 10.598054]]}, "relaxed": {"symbols": ["Te", "W", "Te"], "cell": [[3.541878, 0.0, 0.0], [-1.770939, 3.067357, 0.0], [0.0, 0.0, 17.598324]], "positions": [[-0.0, 2.044904, 7.0], [-0.0, 0.0, 8.799162], [-0.0, 2.044904, 10.598324]]}}, "alignment": "type III, with the conduction edge of ZrS₂ 0.07 eV below the valence edge of WTe₂", "barriers_from_first_into_second_eV": {"electron": 1.212, "hole": -2.053}, "stack": {"principal_strains": [[0.0011, 0.0011], [-0.0011, -0.0011]], "spacing_A": 3.562, "rigid_binding_meV_per_A2": 15.98, "rise_of_second_sheet_by_the_dipole_eV": -0.286, "before_relaxing": {"symbols": ["S", "Zr", "S", "S", "Zr", "S", "S", "Zr", "S", "S", "Zr", "S", "S", "Zr", "S", "S", "Zr", "S", "S", "Zr", "S", "S", "Zr", "S", "S", "Zr", "S", "S", "Zr", "S", "S", "Zr", "S", "S", "Zr", "S", "Te", "W", "Te", "Te", "W", "Te", "Te", "W", "Te", "Te", "W", "Te", "Te", "W", "Te", "Te", "W", "Te", "Te", "W", "Te", "Te", "W", "Te", "Te", "W", "Te", "Te", "W", "Te", "Te", "W", "Te", "Te", "W", "Te", "Te", "W", "Te"], "cell": [[12.756249, 0.0, 0.0], [-6.378124, 11.047237, 0.0], [0.0, 0.0, 23.973244]], "positions": [[-1.06302, 9.206031, 7.0], [-3.189062, 9.206031, 8.44146], [-2.126042, 7.364825, 9.88292], [-1.06302, 5.523619, 7.0], [-3.189062, 5.523619, 8.44146], [-2.126042, 3.682412, 9.88292], [2.126042, 7.364825, 7.0], [0.0, 7.364825, 8.44146], [1.063021, 5.523619, 9.88292], [5.315105, 9.206031, 7.0], [3.189063, 9.206031, 8.44146], [4.252083, 7.364825, 9.88292], [2.126042, 3.682412, 7.0], [0.0, 3.682412, 8.44146], [1.063021, 1.841206, 9.88292], [5.315105, 5.523619, 7.0], [3.189063, 5.523619, 8.44146], [4.252083, 3.682412, 9.88292], [-4.252082, 7.364825, 7.0], [6.378125, 7.364825, 8.44146], [7.441145, 5.523619, 9.88292], [2.126042, 0.0, 7.0], [0.0, 0.0, 8.44146], [-5.315104, 9.206031, 9.88292], [5.315104, 1.841206, 7.0], [3.189062, 1.841206, 8.44146], [4.252083, -0.0, 9.88292], [8.504167, 3.682412, 7.0], [6.378125, 3.682412, 8.44146], [7.441145, 1.841206, 9.88292], [8.504167, 0.0, 7.0], [6.378125, 0.0, 8.44146], [1.063021, 9.206031, 9.88292], [-1.06302, 1.841206, 7.0], [9.567187, 1.841206, 8.44146], [10.630207, -0.0, 9.88292], [7.17875, 5.835251, 16.973244], [7.669375, 7.818087, 15.174082], [7.17875, 5.835251, 13.37492], [8.16, 2.436101, 16.973244], [8.650625, 4.418937, 15.174082], [8.16, 2.436101, 13.37492], [2.763126, 10.084188, 16.973244], [9.631875, 1.019787, 15.174082], [2.763126, 10.084188, 13.37492], [3.744375, 6.685038, 16.973244], [4.235, 8.667875, 15.174082], [3.744375, 6.685038, 13.37492], [4.725625, 3.285888, 16.973244], [5.21625, 5.268725, 15.174082], [4.725625, 3.285888, 13.37492], [-0.671249, 10.933975, 16.973244], [6.1975, 1.869575, 15.174082], [-0.671249, 10.933975, 13.37492], [0.310001, 7.534825, 16.973244], [0.800625, 9.517662, 15.174082], [0.310001, 7.534825, 13.37492], [1.29125, 4.135676, 16.973244], [1.781875, 6.118512, 15.174082], [1.29125, 4.135676, 13.37492], [2.2725, 0.736526, 16.973244], [2.763125, 2.719362, 15.174082], [2.2725, 0.736526, 13.37492], [-3.124374, 8.384613, 16.973244], [-2.633749, 10.36745, 15.174082], [-3.124374, 8.384613, 13.37492], [-2.143124, 4.985463, 16.973244], [-1.6525, 6.9683, 15.174082], [-2.143124, 4.985463, 13.37492], [11.594375, 1.586313, 16.973244], [-0.67125, 3.56915, 15.174082], [11.594375, 1.586313, 13.37492], [6.1975, 9.2344, 16.973244], [0.31, 0.17, 15.174082], [6.1975, 9.2344, 13.37492]]}, "relaxed": {"symbols": ["S", "Zr", "S", "S", "Zr", "S", "S", "Zr", "S", "S", "Zr", "S", "S", "Zr", "S", "S", "Zr", "S", "S", "Zr", "S", "S", "Zr", "S", "S", "Zr", "S", "S", "Zr", "S", "S", "Zr", "S", "S", "Zr", "S", "Te", "W", "Te", "Te", "W", "Te", "Te", "W", "Te", "Te", "W", "Te", "Te", "W", "Te", "Te", "W", "Te", "Te", "W", "Te", "Te", "W", "Te", "Te", "W", "Te", "Te", "W", "Te", "Te", "W", "Te", "Te", "W", "Te", "Te", "W", "Te"], "cell": [[12.756249, 0.0, 0.0], [-6.378124, 11.047237, 0.0], [0.0, 0.0, 24.048707]], "positions": [[-1.062394, 9.206927, 7.00044], [-3.189498, 9.2067, 8.44028], [-2.124317, 7.362929, 9.885487], [-1.064077, 5.523408, 7.00029], [-3.189598, 5.524173, 8.439692], [10.63043, 3.67899, 9.884797], [2.126223, 7.364398, 7.000371], [-0.000282, 7.364514, 8.440248], [1.062929, 5.525359, 9.885283], [5.316282, 9.20775, 7.000143], [3.189267, 9.20559, 8.440362], [4.254851, 7.368333, 9.880329], [2.125314, 3.683657, 7.000081], [-0.000189, 3.681979, 8.440643], [1.061932, 1.842391, 9.887046], [5.313849, 5.524043, 7.000354], [3.188903, 5.522617, 8.439526], [4.249514, 3.684504, 9.877981], [-4.250584, 7.364283, 7.000312], [6.377512, 7.364928, 8.439882], [7.442592, 5.521482, 9.876187], [2.124897, 0.000413, 7.00013], [-0.00017, 0.000141, 8.440448], [7.443818, 9.205855, 9.884332], [5.315024, 1.839717, 7.000318], [3.189386, 1.841145, 8.44036], [4.249211, 0.000133, 9.885662], [8.50517, 3.682319, 7.000256], [6.378612, 3.682583, 8.439658], [7.438374, 1.839482, 9.881027], [8.503239, -0.000649, 7.000272], [6.378947, 0.000254, 8.439782], [1.063069, 9.206705, 9.886983], [-1.062395, 1.839876, 7.0], [9.567772, 1.841491, 8.440436], [10.630815, 0.000162, 9.886954], [7.178672, 5.835292, 17.048522], [7.66889, 7.81969, 15.247713], [7.176892, 5.837291, 13.452164], [8.160133, 2.436081, 17.04836], [8.651028, 4.419963, 15.248153], [8.162832, 2.438416, 13.447641], [2.763108, 10.084168, 17.048224], [9.632492, 1.019086, 15.246451], [2.76229, 10.083293, 13.442259], [3.744396, 6.68514, 17.048619], [4.233518, 8.667514, 15.247702], [3.741497, 6.681961, 13.448684], [4.725738, 3.285875, 17.048707], [5.215746, 5.268384, 15.249605], [4.728482, 3.28344, 13.45066], [-0.671016, 10.933891, 17.048328], [6.198542, 1.868858, 15.24795], [-0.668453, 10.933374, 13.44344], [0.309852, 7.534845, 17.048364], [0.800127, 9.516707, 15.246893], [0.308998, 7.534264, 13.441837], [1.291331, 4.135546, 17.048218], [1.78086, 6.118212, 15.248015], [1.292073, 4.133735, 13.443747], [2.272416, 0.736527, 17.048158], [2.763769, 2.718465, 15.247538], [2.273887, 0.734879, 13.442523], [-3.124398, 8.384646, 17.048288], [-2.632933, 10.367438, 15.247185], [-3.125488, 8.386708, 13.443688], [-2.143029, 4.985475, 17.048282], [-1.65243, 6.969485, 15.247236], [-2.143038, 4.989114, 13.444432], [11.594334, 1.586327, 17.047674], [-0.671194, 3.569714, 15.246257], [11.594776, 1.587168, 13.441366], [6.19743, 9.234562, 17.048144], [0.310216, 0.169883, 15.245945], [6.193863, 9.234493, 13.444844]]}}, "notes_on_the_results": {"warnings": ["Whatever its alignment is said to be, the junction has next to no gap, by HSE06's or r²SCAN's edges or at the k-points of the strained stack. Electrons can then cross between the sheets, which the stack's coarse k-mesh counts badly, so the dipole, the barriers and the type of alignment are unreliable."]}, "run_times": ["r²SCAN+rVV10 relaxation of a free sheet in VASP, on 9×9 k-points, 2 runs (3 atoms): 290 to 298 s each on 16 vCPUs (Intel Xeon).", "r²SCAN and HSE06 bands of a free sheet in VASP, on 12×12 k-points (3 atoms): 104 s on 16 vCPUs (Intel Xeon).", "r²SCAN bands of a free sheet with spin–orbit coupling in VASP, on 24×24 k-points (3 atoms): 201 s on 16 vCPUs (AMD EPYC).", "r²SCAN and HSE06 bands of a free sheet in VASP, on 18×18 k-points (3 atoms): 364 s on 16 vCPUs (AMD EPYC).", "r²SCAN bands of a free sheet with spin–orbit coupling in VASP, on 36×36 k-points (3 atoms): 452 s on 16 vCPUs (AMD EPYC).", "r²SCAN+rVV10 search for the stack's spacing in VASP, on 2×2 k-points (75 atoms): 1,719 s on 60 vCPUs (Intel Xeon).", "r²SCAN+rVV10 relaxation of the stack in VASP, on 2×2 k-points (75 atoms): 1,235 s on 60 vCPUs (Intel Xeon).", "r²SCAN+rVV10 energy and dipole of the stack in VASP, on 2×2 k-points (75 atoms): 1,175 s on 60 vCPUs (Intel Xeon).", "r²SCAN+rVV10 energy and dipole of the stack's lower sheet in VASP, on 2×2 k-points (36 atoms): 346 s on 60 vCPUs (Intel Xeon).", "r²SCAN+rVV10 energy and dipole of the stack's upper sheet in VASP, on 2×2 k-points (39 atoms): 287 s on 60 vCPUs (Intel Xeon)."]}